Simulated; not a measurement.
{"formula": "NiAu5", "space_group": "C2/m", "property": "relaxed structure and formation energy", "method": {"name": "r²SCAN", "program": "dft", "known_error": "On magnetic metals in our tests, it missed measured formation enthalpies by 0.08 eV per atom and volumes by 2% on average. Its competing phases and elements may have used any of our builds. Put on one zero, their energies agreed within 0.13 meV per atom in nine of ten, but about one magnetic run in fifty ended in another state."}, "notes": ["A learned potential took the relaxation's first steps, and DFT finished it. No distortion of lower symmetry was looked for, except any that an order of spins or orbitals brings, so the crystal may be unstable against one.", "The values with spin–orbit coupling rest on a further run, with no atom moved and the spins started along c. All the others leave it out.", "The hull is built from a list of measured and predicted phases of these elements, in the same method. Most of those were relaxed by a learned potential and then loosely by DFT, which in a few left the potential's cell as it was.", "In our tests the cohesive energies of 22 transition metals missed by 0.4 eV per atom on average, and a compound carries its elements' errors in proportion.", "The states at the Fermi level are averaged over about 0.1 eV.", "A label such as Au1 counts that element's sites, in the structure's order.", "The formation energy is relative to ferromagnetic fcc Ni and fcc Au.", "Our list of phases has no other structure of this formula, so none was compared.", "r²SCAN can give a metal moments that are too large, or that the real one lacks, and can choose the wrong order."], "caution": "Some of these results are doubtful; see the notes after them.", "structure": {"cell": {"a": 9.745, "b": 2.922, "c": 7.512, "beta": 112.57}, "sites": [["Ni", "2a", 0, 0, 0], ["Au", "2c", 0, 0, 0.5], ["Au", "4i", 0.3314, 0, 0.6853], ["Au", "4i", 0.349, 0, 0.1541]], "relaxed_in": "r²SCAN", "before_relaxation": {"source": "a calculated one from the Alexandria database", "space_group": "C2/m", "cell": {"a": 10.211, "b": 2.961, "c": 7.206, "beta": 110.53}, "sites": [["Ni", "2a", 0, 0, 0], ["Au", "2c", 0, 0, 0.5], ["Au", "4i", 0.3342, 0, 0.6874], ["Au", "4i", 0.3478, 0, 0.1537]]}}, "values": {"formation_energy_eV_per_atom": 0.062, "energy_above_hull_meV_per_atom": 62, "cohesive_energy_eV_per_atom": 3.57, "band_gap_eV": 0.0, "states_at_fermi_level_per_eV_per_atom": 0.36, "unenhanced_sommerfeld_coefficient_mJ_per_K2_per_mol_of_atoms": 0.85, "density_g_per_cm3": 17.55, "volume_Å3_per_atom": 16.46, "magnetic_order": "antiferromagnetic", "kind_of_order_is_decided_in_this_method": false, "net_moment_μB_per_formula_unit": 0.0, "formation_energy_with_spin_orbit_eV_per_atom": 0.054, "band_gap_with_spin_orbit_eV": 0.0, "states_at_fermi_level_with_spin_orbit_per_eV_per_atom": 0.38, "dimensions_of_bonding": 3, "is_polar": false, "nearest_neighbours_Å": {"Ni–Au": 2.64, "Au–Au": 2.79}, "neighbours": {"Ni": "10 Au (4 at 2.64, 4 at 2.73 and 2 at 3.14 Å) and 2 Ni at 2.92 Å [cuboctahedron]", "Au1": "12 Au (4 at 2.85, 6 at 2.92 and 2 at 2.99 Å) [cuboctahedron]", "Au2": "2 Ni at 2.73 Å and 10 Au at 2.88 to 3.00 Å [cuboctahedron]", "Au3": "3 Ni (2 at 2.64 and 1 at 3.14 Å) and 9 Au at 2.79 to 2.92 Å"}, "lowest_mixture_of_other_formulas": [{"formula": "Au", "share_of_atoms": 0.833}, {"formula": "Ni", "share_of_atoms": 0.167}], "energy_above_that_mixture_meV_per_atom": 62}, "notes_on_the_results": {"notes": ["The magnetic order is undecided, since the lowest states are too close to rank with confidence."]}, "run_times": {"relaxation_and_ground_state": ["The learned potential PET-OMat, first guess at the structure, which DFT may not use (6 atoms): 8 s on 4 vCPUs (Intel Xeon).", "r²SCAN single point, 5 runs (6 atoms): from 7 s (400 k-points, light settings) to 18 s (400 k-points, spin-polarised, light settings) on 4 vCPUs, summing to 70 s.", "r²SCAN single point, 9 runs (spin-polarised): from 7 s (12 atoms, 192 k-points, light settings) to 92 s (24 atoms, 100 k-points, light settings) on 16 vCPUs, summing to 4.0 min.", "r²SCAN relaxation (6 atoms, 400 k-points, spin-polarised, 6 steps): 11 s on 16 vCPUs (AMD EPYC).", "r²SCAN single point with band energies (12 atoms, 480 k-points, bands at 314 k-points, spin-polarised): 1.9 min on 16 vCPUs (Intel Xeon).", "r²SCAN single point with density of states (12 atoms, 120 k-points, 960-point k-mesh for the density of states, spin-polarised): 23 s on 16 vCPUs (AMD EPYC).", "r²SCAN+SOC single point with density of states (12 atoms, 120 k-points, 960-point k-mesh for the density of states): 3.9 min on 16 vCPUs (Intel Xeon).", "Together these used 2.9 vCPU-hours."]}}